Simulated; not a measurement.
{"formula": "Cs2OsO3", "space_group": "P6_3/mmc", "property": "refractive index and optical absorption", "method": {"name": "r²SCAN+rVV10 by independent particles, moved to HSE06's gap, without excitons, local fields, phonons or spin–orbit coupling", "program": "dft", "known_error": "We have no test on magnets, and in our tests on 54 other crystals with direct gaps over 1.2 eV, it missed the refractive index measured below the gap by 3% on average."}, "notes": ["In a magnet one shift for all transitions is crude, and those within an ion's own shell, which colour many such crystals, are missing. If p, d or f levels of Os form a band edge, spin–orbit coupling mixes them, which can brighten a weak or forbidden transition, though not one that parity forbids.", "Spin–orbit coupling, which is left out, may change the gap and this spectrum.", "The onsets share the error of HSE06's gap. In our one test on a magnet of a 4d or 5d metal HSE06's gap was about 2 eV wider than the measured one, and in 44 magnetic insulators of 3d metals it missed by 0.7 eV on average.", "The remaining notes are on the crystal's structure and ground state.", "Without a U, the gap in r²SCAN+rVV10 of a compound with moments on an open d shell can be several times too narrow.", "With spin–orbit coupling a gap in r²SCAN+rVV10 is usually too narrow, so it needn't be nearer the real one than the gap without.", "The magnetic orders were compared without spin–orbit coupling, which is strong on Os, and can change which is lowest.", "r²SCAN+rVV10 can choose the wrong magnetic order, or give one to a crystal that really has none."], "values": {"refractive_index_at_long_wavelengths": 1.77, "electronic_permittivity": 3.13, "refractive_index_at_589_nm": 1.81, "refractive_index_at_589_nm_by_polarisation": {"across c": 1.83, "along c": 1.77}, "birefringence_at_long_wavelengths": 0.065, "birefringence_at_589_nm": 0.063, "abbe_number": 23, "onset_of_direct_absorption_at_1_per_μm_eV": 3.2, "onset_above_band_gap_eV": 0.0, "onset_of_direct_absorption_at_10_per_μm_eV": 3.22, "direct_absorption_at_589_nm_per_μm": 0, "efficiency_of_an_ideal_solar_cell_0.5_μm_thick_by_direct_absorption_percent": 0.8}, "structure": {"cell": {"a": 6.766, "c": 8.226}, "sites": [["Cs", "2a", 0, 0, 0], ["Cs", "2c", "1/3", "2/3", 0.25], ["Os", "2d", "1/3", "2/3", 0.75], ["O", "6h", 0.8183, 0.6366, 0.25]], "relaxed_in": "r²SCAN+rVV10", "starting_structure": "a calculated one from the Alexandria database"}, "ground_state": {"method": "r²SCAN+rVV10", "program": "dft", "energy_above_hull_meV_per_atom": 67, "magnetic_order": "antiferromagnetic"}, "notes_on_the_results": {"notes": ["Every transition is moved up by 1.31 eV, which makes the least direct gap 3.20 eV, as in HSE06. That is also its band gap.", "The transition across r²SCAN+rVV10's least direct gap, at H, is forbidden or nearly so: its Kane energy 2|p|²/m is under 0.01 eV. The first transition at that point whose mean Kane energy is 1 eV or more lies 2.50 eV higher. But absorption is strong just above that gap, so the transition across the least direct gap doesn't describe the edge.", "Up to 10 eV, the mean ε₂, smoothed by 0.1 eV, has peaks of 0.33 at 4.4 eV, 3.3 at 5.9 eV, 4.4 at 6.3 eV and 7.5 at 7.6 eV."]}, "run_times": {"this_property": ["HSE06 single point with band energies (12 atoms, 3×3×3 k-mesh, bands at 4 k-points, spin-polarised): 55 s on 16 vCPUs (Intel Xeon).", "r²SCAN+rVV10 single point with independent-particle optics (12 atoms, 180 k-points, 121 bands, k·p interpolation between the k-points, spin-polarised): 68 s on 16 vCPUs (Intel Xeon).", "r²SCAN+rVV10 single point with independent-particle optics (12 atoms, 180 k-points, 1 k-point for the optics, 32 empty bands, spin-polarised): 42 s on 16 vCPUs (Intel Xeon).", "Together these used 44 vCPU-minutes."]}}